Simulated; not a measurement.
{"formula": "C6H4BCl3N2Se", "space_group": "C2/m", "property": "band gap", "method": {"name": "HSE06, without phonons or spin–orbit coupling, but for the values that name the coupling", "program": "dft", "known_error": ""}, "notes": ["Coordinates of k are in the reciprocal axes of the conventional cell."], "values": {"band_gap_eV": 2.33, "gap_type": "indirect", "valence_top_at": "Γ", "conduction_bottom_at": "zone-boundary point k = (0, 0, 0.5)", "least_direct_gap_eV": 2.37, "least_direct_gap_at": "zone-boundary point k = (0, 0, 0.5)", "band_gap_with_spin_orbit_eV": 2.32}, "structure": {"cell": {"a": 15.213, "b": 7.127, "c": 9.992, "beta": 118.51}, "sites": [["C", "4i", 0.129, 0, 0.4302], ["C", "4i", 0.1479, 0, 0.3044], ["C", "4i", 0.2087, 0, 0.5738], ["C", "4i", 0.2498, 0, 0.3311], ["C", "4i", 0.3086, 0, 0.5985], ["C", "4i", 0.3304, 0, 0.4803], ["H", "4i", 0.0529, 0, 0.411], ["H", "4i", 0.1951, 0, 0.6707], ["H", "4i", 0.3698, 0, 0.7143], ["H", "4i", 0.4068, 0, 0.5007], ["B", "4i", 0.351, 0, 0.1831], ["N", "4i", 0.0769, 0, 0.1585], ["N", "4i", 0.2556, 0, 0.201], ["Se", "4i", 0.1306, 0, 0.0366], ["Cl", "4i", 0.3098, 0, 0.9751], ["Cl", "8j", 0.0741, 0.2878, 0.7262]], "relaxed_in": "r²SCAN+rVV10", "starting_structure": "a measured one from the Crystallography Open Database"}, "ground_state": {"method": "r²SCAN+rVV10", "program": "dft", "energy_above_hull_meV_per_atom": 269, "band_gap_eV": 1.72, "magnetic_order": "none"}, "notes_on_the_results": {"notes": ["The gap with spin–orbit coupling is HSE06's, less the 0.01 eV that the coupling takes from the gap in r²SCAN on this structure."]}, "run_times": {"this_property": ["HSE06 single point with band energies (34 atoms, 30 k-points, bands at 6 k-points): 29 s on 32 vCPUs (AMD EPYC).", "r²SCAN single point (34 atoms, 30 k-points): 19 s on 4 vCPUs (AMD EPYC).", "r²SCAN single point (34 atoms, 100 k-points): 10 s on 16 vCPUs (AMD EPYC).", "r²SCAN single point with band energies, 3 runs (34 atoms, 30 k-points): from 10 s (bands at 17 k-points) to 14 s (bands at 53 k-points) on 16 vCPUs (AMD EPYC), summing to 38 s.", "r²SCAN+SOC single point with band energies (34 atoms, 30 k-points, with a search for the band edges over many further k-points): 42 s on 16 vCPUs (AMD EPYC).", "Together these used 41 vCPU-minutes.", "Of these, the runs added for a study of the band edges with spin–orbit coupling (methods run: r²SCAN, r²SCAN+SOC) used 25 vCPU-minutes.", "A calculation may also rest on runs that weren't added for it."]}}